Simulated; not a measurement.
{"formula": "Nb2NiZn", "space_group": "P4/mmm", "property": "relaxed structure and formation energy", "method": {"name": "r²SCAN", "program": "dft", "known_error": "On alloys and other crystals with few anions or none in our tests, it missed measured formation enthalpies by 0.05 eV per atom and volumes by 1.5% on average. Its competing phases and elements may have used any of our builds. Put on one zero, their energies agreed within 0.13 meV per atom in nine of ten, but about one magnetic run in fifty ended in another state."}, "notes": ["A learned potential took the relaxation's first steps, and DFT finished it. No distortion of lower symmetry was looked for, except any that an order of spins or orbitals brings, so the crystal may be unstable against one.", "The hull is built from a list of measured and predicted phases of these elements, in the same method. Most of those were relaxed by a learned potential and then loosely by DFT, which in a few left the potential's cell as it was.", "In our tests the cohesive energies of 22 transition metals missed by 0.4 eV per atom on average, and a compound carries its elements' errors in proportion.", "The states at the Fermi level are averaged over about 0.1 eV.", "The formation energy is relative to bcc Nb, ferromagnetic fcc Ni and hcp Zn.", "Our list of phases has no other structure of this formula, so none was compared."], "structure": {"cell": {"a": 2.782, "c": 7.725}, "sites": [["Nb", "2g", 0, 0, 0.2375], ["Ni", "1c", 0.5, 0.5, 0], ["Zn", "1d", 0.5, 0.5, 0.5]], "relaxed_in": "r²SCAN", "before_relaxation": {"source": "a calculated one from the Alexandria database", "space_group": "P4/mmm", "cell": {"a": 2.81, "c": 7.78}, "sites": [["Nb", "2g", 0, 0, 0.2372], ["Ni", "1c", 0.5, 0.5, 0], ["Zn", "1d", 0.5, 0.5, 0.5]]}}, "values": {"formation_energy_eV_per_atom": -0.106, "energy_above_hull_meV_per_atom": 102, "cohesive_energy_eV_per_atom": 4.85, "band_gap_eV": 0.0, "states_at_fermi_level_per_eV_per_atom": 0.9, "unenhanced_sommerfeld_coefficient_mJ_per_K2_per_mol_of_atoms": 2.11, "density_g_per_cm3": 8.61, "volume_Å3_per_atom": 14.94, "magnetic_order": "none", "dimensions_of_bonding": 3, "is_polar": false, "nearest_neighbours_Å": {"Nb–Ni": 2.69, "Zn–Zn": 2.78}, "neighbours": {"Nb": "4 Ni at 2.69 Å, 4 Nb at 2.78 Å and 4 Zn at 2.83 Å [cuboctahedron]", "Ni": "8 Nb at 2.69 Å and 4 Ni at 2.78 Å [cuboctahedron]", "Zn": "4 Zn at 2.78 Å and 8 Nb at 2.83 Å [cuboctahedron]"}, "shortest_distances_of_other_pairs_Å": {"Ni–Zn": 3.86}, "lowest_mixture_of_other_formulas": [{"formula": "Nb7Ni6", "space_group": "R-3m", "share_of_atoms": 0.542, "formation_energy_eV_per_atom": -0.21, "structure_is_from": "the Materials Project"}, {"formula": "Nb6Zn7", "space_group": "R-3m", "share_of_atoms": 0.433, "formation_energy_eV_per_atom": -0.204, "structure_is_from": "the Materials Project"}, {"formula": "NbZn2", "space_group": "P6_3/mmc", "share_of_atoms": 0.025, "formation_energy_eV_per_atom": -0.232, "structure_is_from": "the Materials Project"}], "energy_above_that_mixture_meV_per_atom": 102}, "notes_on_the_results": {"notes": ["No lower state came from starting with parallel or opposed spins. The first, coarse run had moments, which died in the relaxation."]}, "run_times": {"relaxation_and_ground_state": ["The learned potential PET-OMat, first guess at the structure, which DFT may not use (4 atoms): 8 s on 4 vCPUs (AMD EPYC).", "r²SCAN single point, 12 runs: from 5 s (4 atoms, 486 k-points, light settings) to 30 s (8 atoms, 400 k-points, spin-polarised, light settings) on 4 vCPUs (Intel Xeon), summing to 2.3 min.", "r²SCAN relaxation, 2 runs (4 atoms, 588 k-points, spin-polarised): 17 s (5 steps) and 24 s (6 steps) on 4 vCPUs (Intel Xeon).", "r²SCAN relaxation (4 atoms, 3,468 k-points, 4 steps): 5 s on 16 vCPUs (AMD EPYC).", "r²SCAN single point with band energies (4 atoms, 726 k-points, bands at 328 k-points): 11 s on 4 vCPUs (Intel Xeon).", "Together these used 14 vCPU-minutes."]}}